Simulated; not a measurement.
{"formula": "La2Pt4Zn5", "space_group": "Fmmm", "property": "optical response and colour of a metal", "method": {"name": "r²SCAN", "program": "dft", "known_error": "In our tests on 21 metals, its reflectance near 633 nm missed the measured one by 4 percentage points in the median, but by 19 to 28 in copper, TiN and AuAl₂, and in an earlier test by 38 in VN."}, "notes": ["The spectrum is that of independent particles, without local fields or spin–orbit coupling. The free electrons' damping isn't calculated, but taken as 0.1 eV. The transitions between bands are smeared by 0.1 eV, and their lifetimes, which would smooth peaks and dips, are left out.", "A reflectance is a flat surface's at normal incidence, and the colour is that of its mirror reflection in daylight. They and ε are means over polarisations. The film is free-standing and has that mean ε, and the sunlight is AM1.5G. The sphere is far smaller than the wavelength, and a value for a range is a mean over photon energy. The dip is the lowest clear local minimum from 390 to 750 nm, and its place is only rough.", "r²SCAN misplaces the f levels of La, so the transitions from or to them are unreliable.", "The lowest plasmon is taken as the first energy at which ε₁ rises through zero with an ε₂ under 2, or under 5 if that zero is sharp. The strongest peak of energy loss can lie far higher. Over 8 eV ε₁ often grazes zero, so the plasmon can be many eV wide, and another zero could have counted. Its energy hasn't been tested against measurement."], "structure": {"cell": {"a": 5.354, "b": 9.731, "c": 16.083}, "sites": [["La", "8i", 0, 0, 0.3498], ["Pt", "16m", 0, 0.1538, 0.1277], ["Zn", "4a", 0, 0, 0], ["Zn", "8e", 0.25, 0.25, 0], ["Zn", "8f", 0.25, 0.25, 0.25]], "relaxed_in": "r²SCAN", "starting_structure": "a calculated one from the Alexandria database"}, "values": {"unscreened_plasma_energy_of_free_electrons_eV": 3.32, "least_unscreened_plasma_energy_over_polarisations_eV": 3.12, "polarisation_of_plasmon_and_onset": "along c", "lowest_plasmon_eV": 10.66, "interband_onset_eV": null, "reflectance_percent": {"450 nm": 49, "550 nm": 48, "633 nm": 56, "650 nm": 57}, "permittivity_at_633_nm": {"ε1": -4.9, "ε2": 14}, "dip_in_reflectance": {"wavelength_nm": 520, "reflectance_percent": 46}, "interband_ε2": {"0.5 eV": 99, "0.75 eV": 54, "1 eV": 30, "1.25 eV": 25, "1.5 eV": 23, "2 eV": 13, "3 eV": 12, "5 eV": 8.7}, "plasmonic_quality_−ε1/ε2_at_633_nm": 0.36, "colour_CIELAB": {"L*": 75, "a*": 6, "b*": 1, "C*": 6}, "sunlight_absorbed_by_an_opaque_piece_percent": 41, "daylight_through_a_10_nm_film_percent": 34, "width_of_hyperbolic_range_eV": 0.0, "absorption_of_a_small_sphere_in_water_um2_per_um3": {"400 to 700 nm": 19, "700 to 1350 nm": 5.6}, "mean_interband_ε2_from_800_to_2500_nm": 41}, "ground_state": {"method": "r²SCAN", "program": "dft", "energy_above_hull_meV_per_atom": 42, "magnetic_order": "none"}, "notes_on_the_results": {"notes": ["The free electrons' plasma energy is 3.32 eV (3.1 along a, 3.1 along b and 3.7 along c). The plasmon is given for light polarised along c, where the crystal conducts best. That polarisation's ε₁ first rises through zero at 7.85 eV, but with an ε₂ of 3.0 that is too damped to count as a plasmon. With such a loss a zero counts only if its width is under a fifth of its energy, and this one's width is more than that energy. The lowest zero that is sharp, or has little loss, is the plasmon at 10.66 eV.", "For light polarised along c, the ε₂ of the transitions between bands is already over 1 at 0.3 eV, the lowest energy that is looked at, so no onset is given. A clear window, in which it stays under 1 just above the plasmon, is looked for only where the plasmon lies under 5 eV.", "At 633 nm, by axis, ε is −1.3 + 14i along a, −3.1 + 13i along b and −10 + 14i along c. Depending on the polarisation, it reflects 49% along a, 52% along b and 66% along c, a contrast of 17 points.", "The absorption of a small sphere of it in water has no strong, clear peak between 0.5 and 5 eV, but rises to 59 μm² per μm³ by 5 eV. The sphere's plasmon needs ε₁ near −3.5 and a small ε₂.", "From 2.03 eV to 4.86 eV, ε₁ is negative for one polarisation and positive for another, and that is the widest of several such stretches. But to count as hyperbolic it has to be larger in size than ε₂ in both, and no such range is 0.05 eV wide. Within that stretch it comes nearest at 2.56 eV, where ε is 4.6 + 13i along a, 1.8 + 12i along b and −5.0 + 13i along c."]}, "run_times": {"this_property": ["r²SCAN single point with independent-particle optics (11 atoms, 324 k-points, 184 bands, k·p interpolation between the k-points): 4.3 min on 4 vCPUs (AMD EPYC)."]}}